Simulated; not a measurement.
{"formula": "Hf2(PO4)2(SO4)", "space_group": "Cc", "property": "spin–orbit splittings at the band edges", "method": {"name": "r²SCAN with spin–orbit coupling", "program": "dft", "known_error": "In our tests on 11 semiconductors with no atom heavier than tellurium, r²SCAN's split-off energies were typically 5% under the measured ones (in Carrier and Wei, arXiv:cond-mat/0403409), while its gaps are usually too narrow, and its spin splittings have had only one test against measurement (Sakano et al., arXiv:1205.3005)."}, "notes": ["The bands, and so the gap, were made self-consistent with spin–orbit coupling, with no atom moved.", "Coordinates of k are in the reciprocal axes of the conventional cell.", "The remaining notes are on the crystal's structure and ground state.", "The gap in r²SCAN is typically 20 to 30% too narrow, by our tests."], "values": {"r²SCAN_gap_without_the_coupling_eV": 5.66, "r²SCAN_gap_with_the_coupling_eV": 5.59, "valence_top_at": "near k = (0.94, 0.02, 0)", "conduction_bottom_at": "near k = (0.46, 0, −0.35)", "valence_spin_splitting_meV": 1, "valence_spin_splitting_coefficient_α_eV_Å": "under 0.05", "conduction_spin_splitting_meV": 75}, "structure": {"cell": {"a": 15.363, "b": 8.843, "c": 9.178, "beta": 124.27}, "sites": [["Hf", "4a", 0, 0.2397, 0], ["Hf", "4a", 0.2163, 0.2516, 0.6455], ["P", "4a", 0.1081, 0.0335, 0.8229], ["P", "4a", 0.2479, 0.3921, 0.3245], ["S", "4a", 0.4642, 0.1054, 0.8215], ["O", "4a", 0.0383, 0.1346, 0.8528], ["O", "4a", 0.0341, 0.0641, 0.1603], ["O", "4a", 0.0578, 0.3263, 0.4772], ["O", "4a", 0.1481, 0.3238, 0.1642], ["O", "4a", 0.1771, 0.0674, 0.483], ["O", "4a", 0.1761, 0.1324, 0.7888], ["O", "4a", 0.2485, 0.3671, 0.49], ["O", "4a", 0.2497, 0.4378, 0.7953], ["O", "4a", 0.3451, 0.3168, 0.3492], ["O", "4a", 0.3718, 0.1765, 0.804], ["O", "4a", 0.4614, 0.0576, 0.3474], ["O", "4a", 0.4623, 0.1299, 0.6622]], "relaxed_in": "r²SCAN", "starting_structure": "a calculated one from the Materials Project"}, "ground_state": {"method": "r²SCAN", "program": "dft", "energy_above_hull_meV_per_atom": 0, "magnetic_order": "none"}, "notes_on_the_results": {"notes": ["Without the coupling, neither edge is a threefold level that lies clear of the other bands, so no split-off energy is given.", "Spins at the valence edge: the band's two branches lie within 1 meV of each other. Near the zone-boundary point k = (1, 0, 0) they have no splitting that is linear in k, or one with a coefficient under 0.05 eV Å. The fit gives about 0.016, which is too small to be resolved here.", "Spins at the conduction edge: the band's two branches lie 75 meV apart, with their spins along [0 1 0]. The edge is a valley away from the k-points at which time reversal makes them meet, so it has no linear coefficient. Of such points the band comes nearest to the edge at the zone-boundary point k = (0.5, 0.5, −0.5), 57 meV higher, near which its branches part by 2αk, with α of 0.26 eV Å roughly along [0 3 2], 0.13 roughly along [1 −1 3], and 0.07 at right angles to both."]}, "run_times": {"this_property": ["r²SCAN+SOC single point with band energies (34 atoms, 3×3×3 k-mesh, with a search for the band edges over many further k-points): 2.9 min on 16 vCPUs (AMD EPYC)."]}}